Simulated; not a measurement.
{"formula": "Y2Pd3Pt3", "space_group": "Pmmm", "property": "relaxed structure and formation energy", "method": {"name": "r²SCAN", "program": "our DFT code", "known_error": "On alloys and other crystals with few anions or none in our tests, it missed measured formation enthalpies by 0.05 eV per atom and volumes by 1.5% on average. Its competing phases and elements may have used any of our builds. Put on one zero, their energies agreed within 0.13 meV per atom in nine of ten, but about one magnetic run in fifty ended in another state."}, "notes": ["A learned potential took the relaxation's first steps, and DFT finished it. No distortion of lower symmetry was looked for, except any that an order of spins or orbitals brings, so the crystal may be unstable against one.", "The values with spin–orbit coupling rest on a further run, with no atom moved. All the others leave it out. In our tests on six compounds, our DFT code and VASP differed by 0.01 eV per atom on average in the coupling's effect on the formation energy.", "The hull is built from a list of measured and predicted phases of these elements, in the same method. Most of those were relaxed by a learned potential and then loosely by DFT, which in a few left the potential's cell as it was.", "In our tests the cohesive energies of 22 transition metals missed by 0.4 eV per atom on average, and a compound carries its elements' errors in proportion.", "The states at the Fermi level are averaged over about 0.1 eV.", "A label such as Pd1 counts that element's sites, in the structure's order.", "The formation energy is relative to hcp Y (ferromagnetic in r²SCAN, unlike the real metal; the moments lower that metal by about 40 meV per Y atom), fcc Pd (ferromagnetic in r²SCAN, unlike the real metal; the moments lower that metal by about 10 meV per Pd atom) and fcc Pt.", "Our list of phases has no other structure of this formula, so none was compared."], "values": {"formation_energy_eV_per_atom": -0.982, "energy_above_hull_meV_per_atom": 0, "cohesive_energy_eV_per_atom": 5.68, "band_gap_eV": 0.0, "states_at_fermi_level_per_eV_per_atom": 0.53, "unenhanced_sommerfeld_coefficient_mJ_per_K2_per_mol_of_atoms": 1.24, "density_g_per_cm3": 13.07, "volume_Å3_per_atom": 17.18, "magnetic_order": "none", "formation_energy_with_spin_orbit_eV_per_atom": -0.952, "band_gap_with_spin_orbit_eV": 0.0, "states_at_fermi_level_with_spin_orbit_per_eV_per_atom": 0.56, "dimensions_of_bonding": 3, "is_polar": false, "nearest_neighbours_Å": {"Pd–Pt": 2.88, "Pt–Pt": 2.88, "Y–Pd": 2.88}, "neighbours": {"Y": "6 Pd (4 at 2.88 and 2 at 2.90 Å) and 6 Pt (2 at 2.90 and 4 at 2.91 Å) [cuboctahedron]", "Pd1": "4 Pt at 2.88 Å, 4 Y at 2.90 Å and 4 Pd at 2.91 Å [cuboctahedron]", "Pd2": "4 Y at 2.88 Å, 6 Pt (2 at 2.90, 2 at 2.91 and 2 at 2.92 Å) and 2 Pd at 2.91 Å [cuboctahedron]", "Pt1": "4 Pt at 2.88 Å, 4 Y at 2.90 Å and 4 Pd at 2.92 Å [cuboctahedron]", "Pt2": "8 Pd (4 at 2.88 and 4 at 2.90 Å) and 4 Y at 2.91 Å [cuboctahedron]", "Pt3": "4 Pt at 2.88 Å, 4 Pd at 2.91 Å and 4 Y at 2.91 Å [cuboctahedron]"}, "lowest_mixture_of_other_formulas": [{"formula": "YPdPt2", "space_group": "P4/mmm", "share_of_atoms": 0.5, "formation_energy_eV_per_atom": -1.012, "structure_is_from": "Alexandria"}, {"formula": "YPd2Pt", "space_group": "P4/mmm", "share_of_atoms": 0.5, "formation_energy_eV_per_atom": -0.953, "structure_is_by_analogy": true}], "energy_above_that_mixture_meV_per_atom": 0}, "structure": {"cell": {"a": 4.057, "b": 4.086, "c": 8.292}, "sites": [["Y", "2q", 0, 0, 0.2498], ["Pd", "1b", 0.5, 0, 0], ["Pd", "2t", 0.5, 0.5, 0.2491], ["Pt", "1d", 0.5, 0, 0.5], ["Pt", "1e", 0, 0.5, 0], ["Pt", "1g", 0, 0.5, 0.5]], "relaxed_in": "r²SCAN", "before_relaxation": {"source": "a calculated one from the Alexandria database", "space_group": "Pmmm", "cell": {"a": 4.104, "b": 4.124, "c": 8.319}, "sites": [["Y", "2q", 0, 0, 0.2501], ["Pd", "1b", 0.5, 0, 0], ["Pd", "2t", 0.5, 0.5, 0.2496], ["Pt", "1d", 0.5, 0, 0.5], ["Pt", "1e", 0, 0.5, 0], ["Pt", "1g", 0, 0.5, 0.5]]}}, "notes_on_the_results": {"notes": ["The relaxed crystal is itself among the listed phases, one from Alexandria.", "No lower state came from starting with parallel or opposed spins."]}, "run_times": {"relaxation_and_ground_state": ["The learned potential PET-MAD, first guess at the structure, which DFT may not use (8 atoms): 13 s on 4 vCPUs (AMD EPYC).", "Our DFT code, r²SCAN single point, 9 runs (8 atoms): from 11 s (216 k-points, light settings) to 23 s (648 k-points) on 4 vCPUs (AMD EPYC), summing to 2.6 min.", "Our DFT code, r²SCAN single point, 2 runs (16 atoms, 108 k-points, spin-polarised, light settings): 14 to 15 s each on 16 vCPUs (AMD EPYC).", "Our DFT code, r²SCAN relaxation (8 atoms, 294 k-points, 5 steps): 10 s on 16 vCPUs (AMD EPYC).", "Our DFT code, r²SCAN single point with band energies (8 atoms, 320 k-points, bands at 290 k-points): 11 s on 16 vCPUs (AMD EPYC).", "Our DFT code, r²SCAN single point with density of states (8 atoms, 128 k-points, 1,024-point k-mesh for the density of states): 25 s on 4 vCPUs (AMD EPYC).", "Our DFT code, r²SCAN+SOC single point with density of states (8 atoms, 128 k-points, 1,024-point k-mesh for the density of states): 30 s on 16 vCPUs (AMD EPYC).", "Together these used 34 vCPU-minutes."]}}